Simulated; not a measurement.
{"material": "Pnma Ni₃B(011) on C2/m CuAl(10-1)", "family": "joints between two conductors", "design": {"substrate": "CuAl", "film": "Ni3B", "fit": 1}, "method": "One abrupt interface between two stoichiometric slabs in vacuum, at 0 K, with the film strained to the substrate. Indices are on the axes of each space group's standard setting. Each crystal was relaxed beforehand in r²SCAN+rVV10 in VASP. The learned potential PET-MAD ranked its faces and endings, and with D3 chose the arrangement, and but for magnetic metals and some other magnets set the film's thinning and inner displacements and each slab's far face, which DFT holds as they are. r²SCAN+rVV10 in our DFT code (PAW, 480 eV, dipole correction) relaxed up to 6 Å on each side of the interface, and the same atoms of each slab alone, for up to three pairs of endings. The values are those of the pair with the highest work of separation less the cost of its two cuts, which is the potential's less what the bare slabs gain in DFT.", "check_against_measurements": {"summary": "The works were compared with published values for 30 pairs. The 6 pairs of solid elements, whose values rest on estimated surface energies, were 0.27 J/m² off (root mean square), but the 24 of a metal on a carbide, nitride or boride, mostly measured as liquid drops and then raised by 28% (the median by which the solid metals' calculated surface energies exceed their liquids' measured surface tensions), were 1.3 J/m² too high on average, and their differences hardly beat predicting none (1.15 against 1.26 J/m²). The work functions of 41 faces, nearly all of elements, were 0.31 eV off, and 0.11 eV too low on average. Works between other compounds, and the distance, are unchecked. About a fifth of the library was added after this comparison: most of its magnets, ordered alloys and semimetals, every crystal of over 24 atoms, and those with Pr, Nd or a noble gas.", "properties": {"work of separation": {"bar": "missed, with an error in a change of 1.18 J/m², against a bar of 0.45 and 1.44 for predicting no change", "least_change_taken_as_resolved": "1.45 J/m²"}, "contact potential": {"bar": "missed, with an error in a change of 0.41 eV, against a bar of 0.30 and 0.82 for predicting no change", "least_change_taken_as_resolved": "0.45 eV"}}}, "warnings": ["Nothing tests how far the two crystals would react in time, or whether this interface could be grown. Other faces, endings or oxygen contents can give very different values."], "caution": "Some of these results are doubtful; see the notes after them.", "substrate": {"formula": "CuAl", "space_group": "C2/m", "lattice_lengths_A": [11.932, 4.062, 6.834], "face": "(10-1)", "cells_in_the_ending": 1, "outer_planes_before_relaxing": "Al, CuAl at 0.9 Å, Al at 1.3 Å, Cu₃Al at 2.1 Å", "on_the_relaxed_bare_face": "each element's outermost atom lies at a depth of 0.0 Å for Al and 0.9 Å for Cu", "bare_work_function_eV": 4.36}, "film": {"formula": "Ni3B", "space_group": "Pnma", "lattice_lengths_A": [5.139, 6.54, 4.328], "face": "(011)", "cells_in_the_ending": 1, "outer_planes_before_relaxing": "Ni₂, B₂ at 0.3 Å, Ni₂ at 0.7 Å, Ni₂ at 1.4 Å", "on_the_relaxed_bare_face": "each element's outermost atom lies at a depth of 0.0 Å for Ni and 0.4 Å for B", "note": "The lattice lengths are the unstrained crystal's, and the bare levels the strained film's.", "bare_work_function_eV": 4.66}, "fit": "2 cells of Ni₃B(011) on 2 of CuAl(10-1), with [01-1] along [010], in 79.6 Å² and 208 atoms; the film is strained by +3.6% and −4.7% in the plane and +1.1% along its normal", "values": {"work_of_separation_J_per_m2": 4.45, "shortest_distance_across_A": 2.1, "contact_potential_eV": 0.3}, "standard_errors": {}, "definitions": {"work_of_separation_J_per_m2": "The energy to part the interface into two relaxed slabs, with the film still strained.", "shortest_distance_across_A": "The shortest distance between an atom of the substrate and one of the film.", "contact_potential_eV": "The film's work function less the substrate's, on the bare faces that join."}, "search": ["the learned potential PET-MAD, with D3's dispersion, relaxed 96 placings of 9 pairs of endings, and has a work of separation of 4.79 J/m² for this one", "CuAl ends, before relaxing and in one cell of its face, in Al, CuAl at 0.9 Å, Al at 1.3 Å, Cu₃Al at 2.1 Å", "Ni₃B ends, before relaxing and in one cell of its face, in Ni₂, B₂ at 0.3 Å, Ni₂ at 0.7 Å, Ni₂ at 1.4 Å"], "other_endings": ["in the same DFT with Ni₃B ending in Ni₂, Ni₂ at 0.3 Å, B₂ at 0.7 Å, Ni₂ at 1.0 Å, which ranks 0.21 J/m² behind: contact potential +0.53 eV and work of separation 3.97 J/m², with a bare work function of 4.89 eV for Ni₃B and B–Al nearest across (its joined cell's furthest atom, of Al, moved 1.36 Å; less sure, for a rearranged joined cell and a rearranged bare slab)", "in the same DFT with Ni₃B ending in Ni, Ni at 0.9 Å, Ni₂ at 1.2 Å, B₂ at 1.6 Å (the cut goes through a plane of Ni₂, and leaves it partly filled, with Ni), which ranks 0.30 J/m² behind: contact potential +0.30 eV and work of separation 4.14 J/m², with a bare work function of 4.66 eV for Ni₃B and B–Al nearest across (its joined cell's furthest atom, of Al, moved 2.36 Å; less sure, for a rearranged joined cell and a rearranged bare slab)"], "bonding": "shortest distance across 2.10 Å (B–Cu, the film's atom first); contacts within 1.17 times their covalent radii and 0.7 Å of both atoms' shortest: B–Cu 2.5 per nm² at 2.10–2.16 Å, B–Al 7.5 per nm² at 2.20–2.34 Å, Ni–Al 39.0 per nm² at 2.36–2.70 Å, Ni–Cu 21.4 per nm² at 2.40–2.75 Å", "structure": {"cell_A": [[8.124, 0.0, 0.0], [0.0, 9.795, 0.0], [0.0, 0.0, 40.96]], "symbols": "Cu Al Cu Cu Al Cu Al Cu Al Al Cu Al Cu Cu Al Cu Al Cu Al Al Cu Al Cu Cu Al Cu Al Cu Al Al Cu Al Cu Cu Al Cu Al Cu Al Al Cu Al Cu Cu Al Cu Al Cu Al Al Cu Al Cu Cu Al Cu Al Cu Al Al Cu Al Cu Cu Al Cu Al Cu Al Al Cu Al Cu Cu Al Cu Al Cu Al Al Ni Ni Ni Ni Ni Ni B B Ni Ni Ni Ni B B Ni Ni Ni Ni Ni Ni Ni Ni B B Ni Ni Ni Ni B B Ni Ni Ni Ni Ni Ni Ni Ni B B Ni Ni Ni Ni B B Ni Ni Ni Ni Ni Ni Ni Ni B B Ni Ni Ni Ni B B Ni Ni Ni Ni Ni Ni Ni Ni B B Ni Ni Ni Ni B B Ni Ni Ni Ni Ni Ni Ni Ni B B Ni Ni Ni Ni B B Ni Ni Ni Ni Ni Ni Ni Ni B B Ni Ni Ni Ni B B Ni Ni Ni Ni Ni Ni Ni Ni B B Ni Ni Ni Ni B B Ni Ni", "substrate_atoms": 80, "positions_from_the_learned_potential_A": [[2.03, 6.04, 6.79], [2.03, 8.54, 7.3], [4.06, 7.26, 7.6], [8.12, 9.78, 7.85], [4.06, 4.83, 7.49], [4.06, 2.51, 8.08], [2.03, 1.27, 8.45], [2.03, 3.86, 8.67], [2.03, 6.32, 9.15], [4.06, 8.22, 9.81], [4.06, 1.04, 10.09], [4.06, 3.77, 10.26], [2.03, 2.4, 10.94], [2.03, 4.89, 11.15], [2.03, 0.01, 11.06], [2.03, 7.44, 11.32], [0.0, 6.12, 11.9], [0.0, 8.75, 12.22], [0.0, 1.55, 12.43], [2.03, 3.39, 13.19], [2.03, 5.98, 13.4], [2.03, 8.61, 13.71], [8.12, 7.3, 14.38], [0.0, 0.01, 14.5], [0.0, 4.93, 14.48], [0.01, 2.54, 14.59], [2.01, 1.22, 15.33], [2.08, 3.88, 15.54], [2.02, 6.45, 15.87], [8.12, 8.26, 16.61], [4.05, 1.07, 16.72], [4.11, 3.62, 17.07], [1.93, 2.41, 18.2], [2.12, 4.84, 17.8], [2.06, 9.75, 17.85], [1.91, 7.33, 18.17], [7.83, 6.6, 19.72], [8.1, 8.97, 18.95], [7.83, 1.55, 19.76], [0.14, 4.19, 19.17], [6.09, 6.04, 6.79], [6.09, 8.54, 7.3], [0.0, 7.26, 7.6], [4.06, 9.78, 7.85], [8.12, 4.83, 7.49], [0.0, 2.51, 8.08], [6.09, 1.27, 8.45], [6.09, 3.86, 8.67], [6.09, 6.32, 9.15], [8.12, 8.22, 9.81], [8.12, 1.04, 10.09], [0.0, 3.77, 10.26], [6.09, 2.4, 10.94], [6.09, 4.89, 11.15], [6.09, 0.01, 11.06], [6.09, 7.44, 11.32], [4.06, 6.12, 11.9], [4.06, 8.75, 12.22], [4.06, 1.55, 12.43], [6.09, 3.39, 13.19], [6.09, 5.98, 13.4], [6.09, 8.61, 13.71], [4.05, 7.31, 14.42], [4.06, 0.02, 14.48], [4.07, 4.94, 14.5], [4.07, 2.55, 14.64], [6.12, 1.24, 15.3], [6.08, 3.9, 15.56], [6.08, 6.52, 15.82], [4.03, 8.29, 16.69], [0.01, 1.04, 16.9], [0.04, 3.53, 16.81], [6.14, 2.57, 18.14], [6.32, 5.02, 17.73], [6.07, 0.08, 17.76], [6.08, 7.5, 18.08], [4.16, 6.11, 18.74], [3.81, 8.6, 19.36], [4.1, 1.26, 19.12], [3.63, 3.82, 19.86], [1.92, 3.64, 34.17], [5.99, 1.8, 34.17], [6.46, 8.95, 33.43], [2.4, 1.4, 33.43], [4.18, 3.06, 33.15], [0.12, 2.38, 33.15], [6.95, 0.92, 32.8], [2.89, 9.42, 32.81], [4.62, 0.59, 32.59], [0.56, 9.76, 32.59], [6.1, 2.39, 31.75], [2.04, 3.06, 31.75], [3.81, 2.06, 31.46], [7.88, 3.39, 31.47], [6.56, 9.75, 31.1], [2.49, 0.6, 31.11], [4.3, 3.84, 30.73], [0.24, 1.61, 30.74], [0.8, 8.97, 29.9], [4.86, 1.38, 29.9], [6.69, 3.03, 29.5], [2.63, 2.41, 29.51], [1.32, 0.94, 29.21], [5.39, 9.4, 29.21], [7.13, 0.6, 28.85], [3.06, 9.74, 28.85], [0.5, 2.4, 28.15], [4.57, 3.05, 28.14], [6.3, 2.05, 27.79], [2.23, 3.39, 27.8], [0.93, 9.75, 27.49], [4.99, 0.59, 27.49], [6.81, 3.82, 27.09], [2.73, 1.62, 27.09], [3.29, 8.97, 26.26], [7.37, 1.37, 26.26], [1.04, 3.04, 25.86], [5.11, 2.41, 25.86], [3.8, 0.94, 25.56], [7.87, 9.4, 25.55], [1.48, 0.62, 25.21], [5.54, 9.73, 25.22], [3.0, 2.42, 24.51], [7.05, 3.05, 24.5], [0.68, 2.06, 24.13], [4.76, 3.4, 24.11], [3.42, 9.75, 23.86], [7.47, 0.57, 23.87], [1.18, 3.84, 23.45], [5.22, 1.6, 23.45], [5.9, 8.9, 22.54], [1.84, 1.39, 22.59], [3.6, 3.15, 22.27], [7.65, 2.3, 22.27], [6.28, 0.91, 21.94], [2.22, 9.39, 21.96], [4.08, 0.48, 21.53], [0.02, 9.77, 21.58], [5.49, 2.37, 20.72], [1.42, 3.06, 20.79], [3.04, 1.95, 20.94], [7.1, 3.45, 20.89], [5.98, 9.76, 20.12], [1.93, 0.61, 20.12], [1.92, 8.54, 34.17], [5.99, 6.7, 34.17], [6.46, 4.05, 33.43], [2.4, 6.29, 33.43], [4.18, 7.96, 33.15], [0.12, 7.28, 33.15], [6.95, 5.82, 32.8], [2.89, 4.52, 32.81], [4.62, 5.49, 32.59], [0.56, 4.86, 32.59], [6.1, 7.29, 31.75], [2.04, 7.95, 31.75], [3.81, 6.95, 31.46], [7.88, 8.29, 31.47], [6.56, 4.85, 31.1], [2.49, 5.5, 31.11], [4.3, 8.73, 30.73], [0.24, 6.51, 30.74], [0.8, 4.07, 29.9], [4.86, 6.27, 29.9], [6.69, 7.93, 29.5], [2.63, 7.31, 29.51], [1.32, 5.84, 29.21], [5.39, 4.51, 29.21], [7.13, 5.5, 28.85], [3.06, 4.85, 28.85], [0.5, 7.3, 28.15], [4.57, 7.95, 28.14], [6.3, 6.95, 27.79], [2.23, 8.29, 27.8], [0.93, 4.86, 27.49], [4.99, 5.49, 27.49], [6.81, 8.72, 27.09], [2.73, 6.52, 27.09], [3.29, 4.07, 26.26], [7.37, 6.27, 26.26], [1.04, 7.94, 25.86], [5.11, 7.3, 25.86], [3.8, 5.84, 25.56], [7.87, 4.51, 25.55], [1.48, 5.51, 25.21], [5.54, 4.84, 25.21], [3.01, 7.31, 24.49], [7.06, 7.93, 24.49], [0.69, 6.95, 24.11], [4.77, 8.28, 24.11], [3.42, 4.89, 23.86], [7.47, 5.49, 23.85], [1.17, 8.74, 23.48], [5.24, 6.5, 23.46], [5.89, 4.05, 22.54], [1.82, 6.36, 22.55], [3.62, 8.0, 22.21], [7.67, 7.24, 22.2], [6.26, 5.85, 21.9], [2.23, 4.57, 21.93], [4.06, 5.51, 21.54], [0.01, 4.92, 21.55], [5.49, 7.26, 20.63], [1.54, 8.01, 20.67], [3.24, 7.01, 20.63], [7.12, 8.39, 20.79], [6.0, 4.84, 20.09], [1.96, 5.58, 20.13]], "relaxed_positions_A": [[2.03, 6.04, 6.79], [2.03, 8.54, 7.3], [4.06, 7.26, 7.6], [8.12, 9.78, 7.85], [4.06, 4.83, 7.49], [4.06, 2.51, 8.08], [2.03, 1.27, 8.45], [2.03, 3.86, 8.67], [2.03, 6.32, 9.15], [4.06, 8.22, 9.81], [4.06, 1.04, 10.09], [4.06, 3.77, 10.26], [2.03, 2.4, 10.94], [2.03, 4.89, 11.15], [2.03, 0.01, 11.06], [2.03, 7.44, 11.32], [0.0, 6.12, 11.9], [0.0, 8.75, 12.22], [0.0, 1.55, 12.43], [2.03, 3.39, 13.19], [2.03, 5.98, 13.4], [2.03, 8.61, 13.71], [8.12, 7.31, 14.4], [0.0, 0.02, 14.52], [0.0, 4.94, 14.48], [0.01, 2.54, 14.57], [2.0, 1.25, 15.35], [2.09, 3.89, 15.56], [2.01, 6.47, 15.87], [8.12, 8.25, 16.65], [4.06, 1.08, 16.7], [4.1, 3.6, 17.08], [1.94, 2.41, 18.2], [2.13, 4.86, 17.8], [2.05, 9.76, 17.85], [1.91, 7.33, 18.18], [7.82, 6.59, 19.75], [8.11, 8.95, 19.01], [7.84, 1.53, 19.73], [0.14, 4.18, 19.17], [6.09, 6.04, 6.79], [6.09, 8.54, 7.3], [0.0, 7.26, 7.6], [4.06, 9.78, 7.85], [8.12, 4.83, 7.49], [0.0, 2.51, 8.08], [6.09, 1.27, 8.45], [6.09, 3.86, 8.67], [6.09, 6.32, 9.15], [8.12, 8.22, 9.81], [8.12, 1.04, 10.09], [0.0, 3.77, 10.26], [6.09, 2.4, 10.94], [6.09, 4.89, 11.15], [6.09, 0.01, 11.06], [6.09, 7.44, 11.32], [4.06, 6.12, 11.9], [4.06, 8.75, 12.22], [4.06, 1.55, 12.43], [6.09, 3.39, 13.19], [6.09, 5.98, 13.4], [6.09, 8.61, 13.71], [4.05, 7.33, 14.44], [4.06, 0.03, 14.48], [4.07, 4.95, 14.5], [4.06, 2.55, 14.62], [6.12, 1.28, 15.3], [6.07, 3.92, 15.58], [6.07, 6.54, 15.84], [4.03, 8.3, 16.74], [0.01, 1.04, 16.89], [0.04, 3.52, 16.8], [6.16, 2.57, 18.14], [6.28, 5.02, 17.75], [6.08, 0.08, 17.75], [6.08, 7.51, 18.12], [4.15, 6.13, 18.76], [3.8, 8.6, 19.41], [4.1, 1.25, 19.11], [3.64, 3.83, 19.86], [1.94, 3.64, 34.21], [6.0, 1.8, 34.21], [6.48, 8.94, 33.47], [2.42, 1.39, 33.47], [4.2, 3.06, 33.19], [0.14, 2.38, 33.19], [6.97, 0.92, 32.84], [2.91, 9.41, 32.85], [4.64, 0.58, 32.63], [0.57, 9.75, 32.63], [6.12, 2.39, 31.79], [2.06, 3.05, 31.79], [3.83, 2.05, 31.5], [7.89, 3.39, 31.51], [6.57, 9.74, 31.14], [2.51, 0.59, 31.15], [4.32, 3.83, 30.77], [0.25, 1.6, 30.78], [0.82, 8.96, 29.94], [4.88, 1.37, 29.94], [6.7, 3.02, 29.54], [2.64, 2.41, 29.55], [1.34, 0.93, 29.25], [5.41, 9.4, 29.25], [7.14, 0.59, 28.89], [3.07, 9.74, 28.89], [0.52, 2.4, 28.19], [4.58, 3.04, 28.18], [6.31, 2.05, 27.83], [2.25, 3.38, 27.84], [0.95, 9.75, 27.53], [5.01, 0.58, 27.53], [6.82, 3.81, 27.13], [2.75, 1.62, 27.13], [3.31, 8.97, 26.3], [7.39, 1.37, 26.3], [1.06, 3.03, 25.9], [5.12, 2.4, 25.9], [3.82, 0.94, 25.6], [7.89, 9.4, 25.59], [1.49, 0.61, 25.26], [5.55, 9.73, 25.25], [3.02, 2.4, 24.54], [7.07, 3.05, 24.53], [0.69, 2.05, 24.17], [4.77, 3.39, 24.15], [3.42, 9.74, 23.9], [7.47, 0.57, 23.91], [1.19, 3.84, 23.49], [5.24, 1.59, 23.48], [5.91, 8.89, 22.57], [1.85, 1.39, 22.61], [3.61, 3.13, 22.29], [7.66, 2.3, 22.29], [6.29, 0.91, 21.96], [2.23, 9.38, 21.99], [4.08, 0.47, 21.58], [0.02, 9.77, 21.61], [5.47, 2.36, 20.73], [1.43, 3.04, 20.79], [3.05, 1.94, 20.94], [7.11, 3.43, 20.88], [5.97, 9.75, 20.14], [1.93, 0.59, 20.15], [1.94, 8.54, 34.21], [6.0, 6.69, 34.21], [6.48, 4.04, 33.47], [2.42, 6.29, 33.47], [4.2, 7.95, 33.19], [0.14, 7.27, 33.19], [6.97, 5.81, 32.84], [2.91, 4.52, 32.85], [4.64, 5.48, 32.63], [0.57, 4.85, 32.63], [6.12, 7.28, 31.79], [2.06, 7.95, 31.79], [3.83, 6.95, 31.5], [7.89, 8.28, 31.51], [6.57, 4.84, 31.14], [2.51, 5.49, 31.15], [4.32, 8.73, 30.77], [0.25, 6.5, 30.78], [0.82, 4.06, 29.94], [4.88, 6.27, 29.94], [6.7, 7.92, 29.54], [2.64, 7.31, 29.55], [1.34, 5.83, 29.25], [5.41, 4.5, 29.25], [7.14, 5.49, 28.89], [3.07, 4.84, 28.89], [0.52, 7.29, 28.19], [4.58, 7.94, 28.18], [6.31, 6.95, 27.83], [2.25, 8.28, 27.84], [0.95, 4.85, 27.53], [5.01, 5.48, 27.53], [6.82, 8.71, 27.13], [2.75, 6.51, 27.13], [3.31, 4.07, 26.3], [7.39, 6.26, 26.3], [1.06, 7.93, 25.9], [5.12, 7.3, 25.9], [3.82, 5.84, 25.6], [7.89, 4.5, 25.59], [1.49, 5.5, 25.25], [5.55, 4.83, 25.26], [3.02, 7.3, 24.53], [7.08, 7.93, 24.53], [0.71, 6.94, 24.15], [4.78, 8.28, 24.15], [3.42, 4.87, 23.9], [7.48, 5.48, 23.89], [1.18, 8.74, 23.52], [5.25, 6.49, 23.5], [5.9, 4.04, 22.56], [1.84, 6.34, 22.58], [3.63, 7.98, 22.26], [7.7, 7.23, 22.24], [6.28, 5.85, 21.93], [2.23, 4.55, 21.94], [4.06, 5.5, 21.58], [0.01, 4.9, 21.58], [5.49, 7.26, 20.68], [1.55, 7.99, 20.72], [3.25, 7.01, 20.66], [7.12, 8.38, 20.84], [5.99, 4.84, 20.13], [1.96, 5.58, 20.15]], "largest_force_eV_per_A": 0.014}, "notes_on_the_results": {"warnings": ["The joined cell has rearranged, moving an atom of Al in CuAl by 2.5 Å, and another search could end elsewhere.", "Alone, the slab of CuAl has rearranged, moving an atom of Al by 1.7 Å. Its bare levels are that slab's, and the work is measured against it."]}, "run_times": ["structure search with the learned potential PET-MAD and D3 (208 atoms): 698 s on 16 vCPUs (Intel Xeon).", "r²SCAN+rVV10 relaxation of a slab in our DFT code, 7 runs (80 to 208 atoms): 90 to 706 s each on 16 vCPUs (Intel Xeon).", "r²SCAN+rVV10 single point of a slab in our DFT code, 6 runs (80 to 208 atoms): 91 to 1,505 s each on 16 vCPUs (Intel Xeon).", "r²SCAN+rVV10 single point of a slab in our DFT code (208 atoms): 356 s on 60 vCPUs (Intel Xeon)."]}